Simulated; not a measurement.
{"formula": "AlSbTe3", "space_group": "P2_1/m", "property": "orbital make-up of the electronic states", "method": {"name": "r²SCAN+rVV10, with Löwdin's projections of the states", "program": "our DFT code", "known_error": "In our tests on 61 crystals, our DFT code and VASP agreed within 0.05 eV on a centre and 1 point on a share nine times in ten, but another choice of orbitals often changes a share by 10 to 60% of itself, and typically moves a centre by 0.1 eV, or by 0.3 for an early metal's d and 0.7 for a metal's p."}, "notes": ["Our DFT code projects the states on free atoms' orbitals, made orthogonal by Löwdin's method, and our own script averages over energy, so counts and shares are approximate.", "A shell's centre is the mean energy of the middle 80% of its filled states, over all its element's atoms, and its marks are the means around their 10% and 90% points. Its count includes its share of the bonds, so a formally empty shell has one too.", "Energies are from the valence-band top, and states are counted down to −17 eV. A shell may have gaps between its marks, so its centre is a mean and needn't be a level. Weight in a distant band can pull a mark far out, and the centre too.", "The shares of the highest filled and the lowest empty state are means over any states that are degenerate with them. Those within 0.3 eV can differ, since a flatter band nearby can outweigh that state.", "The rest of the states lies in shells that aren't named, such as most elements' outer s, or in no orbital, as between the atoms.", "These states are calculated without spin–orbit coupling, which would split Sb 5p and Te 5p, and could mix or swap the make-up of the band edges.", "The remaining notes are on the crystal's structure and ground state.", "Without spin–orbit coupling, a narrow gap in r²SCAN+rVV10 of a compound of Sb, Te, Hg or Tl can be too wide as well as too narrow."], "structure": {"cell": {"a": 8.065, "b": 4.054, "c": 10.854, "beta": 92.08}, "sites": [["Al", "2e", 0.046, 0.25, 0.3838], ["Sb", "2e", 0.2884, 0.25, 0.9284], ["Te", "2e", 0.4933, 0.25, 0.1766], ["Te", "2e", 0.7756, 0.25, 0.521], ["Te", "2e", 0.9976, 0.25, 0.1515]], "relaxed_in": "r²SCAN+rVV10", "starting_structure": "a calculated one from the Alexandria database"}, "values": {"filled_shells": {"Al 3p": {"electrons_per_atom": 1.8, "centre_eV": null, "lower_mark_eV": null, "upper_mark_eV": -2.1}, "Sb 5s": {"electrons_per_atom": 1.9, "centre_eV": -8.9, "lower_mark_eV": -12.4, "upper_mark_eV": -2.1}, "Sb 5p": {"electrons_per_atom": 2.7, "centre_eV": null, "lower_mark_eV": null, "upper_mark_eV": -1.8}, "Te 5s": {"electrons_per_atom": 1.8, "centre_eV": -11.2, "lower_mark_eV": -12.6, "upper_mark_eV": -6.5}, "Te 5p": {"electrons_per_atom": 4.3, "centre_eV": -2.7, "lower_mark_eV": -5.4, "upper_mark_eV": -0.8}}, "shares_within_0.3_eV_of_the_valence_band_top_percent": {"Te 5p": 85, "Sb 5s": 8, "Sb 5p": 3, "Al 3p": 2, "the rest": 2}, "shares_within_0.3_eV_of_the_conduction_band_bottom_percent": {"Sb 5p": 57, "Te 5p": 24, "Te 5s": 9, "Sb 5s": 2, "Al 3p": 1, "the rest": 6}, "shares_of_the_highest_filled_state_percent": {"Te 5p": 76, "Sb 5s": 15, "Sb 5p": 4, "Al 3p": 2, "the rest": 3}, "shares_of_the_lowest_empty_state_percent": {"Sb 5p": 63, "Te 5p": 17, "Te 5s": 10, "Sb 5s": 2, "Al 3p": 1, "the rest": 6}}, "ground_state": {"method": "r²SCAN+rVV10", "program": "our DFT code", "energy_above_hull_meV_per_atom": 113, "magnetic_order": "none"}, "notes_on_the_results": {"notes": ["Part of Al 3p lies far down, among the s bands, which pull its lower mark down to −11.9 eV, and can pull its centre too, which comes out at −5.55 eV, so neither is given as a value.", "Part of Sb 5p lies far down, among the s bands, which pull its lower mark down to −8.9 eV, and can pull its centre too, which comes out at −3.78 eV, so neither is given as a value.", "The remaining notes are on the crystal's structure and ground state.", "Spin–orbit coupling takes the ground state's density of states at the Fermi level from 0.00 to 0.05 per eV per atom."]}, "run_times": {"this_property": ["Our DFT code, r²SCAN+rVV10 single point with density of states (10 atoms, 84 k-points, 490-point k-mesh for the density of states): 27 s on 16 vCPUs (AMD EPYC)."]}}